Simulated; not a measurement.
{"formula": "Mn2Fe3", "space_group": "C2/c", "property": "orbital make-up of the electronic states", "method": {"name": "r²SCAN, with Löwdin's projections of the states", "program": "our DFT code", "known_error": "In our tests on 61 crystals, our DFT code and VASP agreed within 0.05 eV on a centre and 1 point on a share nine times in ten, but another choice of orbitals often changes a share by 10 to 60% of itself, and typically moves a centre by 0.1 eV, or by 0.3 for an early metal's d and 0.7 for a metal's p."}, "notes": ["Our DFT code projects the states on free atoms' orbitals, made orthogonal by Löwdin's method, and our own script averages over energy, so counts and shares are approximate.", "A shell's centre is the mean energy of the middle 80% of its filled states, over all its element's atoms, and its marks are the means around their 10% and 90% points. Its count includes its share of the bonds, so a formally empty shell has one too.", "Energies are from the Fermi level, and states are counted down to −12 eV. A shell may have gaps between its marks, so its centre is a mean and needn't be a level. Weight in a distant band can pull a mark far out, and the centre too.", "Densities of states are of both spins, and are converged to about 5%, except beside narrow peaks and in dips. Those at the Fermi level are averaged over about 0.1 eV, so beside a steep edge they take in its tail.", "The rest of the states lies in shells that aren't named, such as most elements' outer s, or in no orbital, as between the atoms. Most metals' empty p shells aren't projected on, so their neighbours' counts and shares take in part of that weight.", "The remaining notes are on the crystal's structure and ground state.", "r²SCAN puts the magnetic metals Cr, Fe and Co too low in energy beside many of their compounds, so one that has been made can seem unstable, most of all where that element is among its competing phases.", "r²SCAN can give a metal moments that are too large, or that the real one lacks, and can choose the wrong order.", "r²SCAN's large moments on Mn made several metals' volumes over 5% too large in our tests."], "values": {"filled_shells": {"Mn 3d": {"electrons_per_atom": 5.7, "centre_eV": -2.3, "lower_mark_eV": -4.3, "upper_mark_eV": -0.9}, "Fe 3d": {"electrons_per_atom": 6.7, "centre_eV": -2.62, "lower_mark_eV": -4.5, "upper_mark_eV": -0.8}}, "states_at_the_fermi_level_per_eV_per_atom": 0.56, "mean_states_per_eV_per_atom_in_ranges_from_the_fermi_level": {"−1.5 to 0 eV": 1.31, "−0.3 to 0 eV": 0.72, "0 to 0.3 eV": 0.56, "0 to 1.5 eV": 0.8}, "shares_at_the_fermi_level_percent": {"Fe 3d": 58, "Mn 3d": 23, "the rest": 20}, "states_at_the_fermi_level_per_eV_per_atom_of_its_element": {"Mn 3d": 0.32, "Fe 3d": 0.54}}, "structure": {"cell": {"a": 9.131, "b": 4.805, "c": 6.607, "beta": 113.64}, "sites": [["Mn", "8f", 0.1019, 0.1466, 0.4534], ["Fe", "4e", 0, 0.6301, 0.25], ["Fe", "8f", 0.1953, 0.3584, 0.1444]], "relaxed_in": "r²SCAN", "starting_structure": "a calculated one from the Alexandria database"}, "ground_state": {"method": "r²SCAN", "program": "our DFT code", "energy_above_hull_meV_per_atom": 175, "magnetic_order": "ferromagnetic"}, "notes_on_the_results": {"notes": ["Within 1.5 eV of the Fermi level the density of states, per eV and atom and averaged over about 0.1 eV, is highest (2.51) at −1.30 eV. Within 1.5 eV of the Fermi level it is lowest (0.52) at +0.10 eV.", "The remaining notes are on the crystal's structure and ground state.", "Another structure of this formula, one built by analogy with a form of Fe₃Ni₂, in space group P4/mmm, lies 48 meV per atom below the crystal."]}, "run_times": {"this_property": ["Our DFT code, r²SCAN single point with density of states (10 atoms, 486 k-points, 2,816-point k-mesh for the density of states, spin-polarised): 2.0 min on 16 vCPUs (AMD EPYC)."]}}